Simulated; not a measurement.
{"formula": "BaMn2O(PO4)2", "space_group": "C2", "property": "barrier to an ion's migration", "of": {"ion": "Ba", "charge": 2, "mechanism": "vacancy", "path": "the easiest"}, "method": {"name": "HSE06 in a supercell, on paths from nudged elastic bands in the learned potential PET-OMat", "program": "The DFT code, with UPET 0.3.1 and ASE 3.30 for the paths", "known_error": "In our tests on 21 barriers of charged defects in insulators, nearly all of them vacancies, HSE06 missed the measured one by 0.16 eV on average and was too low in 17, where r²SCAN missed by 0.13 eV; none of those tests was on a magnet."}, "notes": ["The barrier is the least energy, above the lowest form of one isolated vacancy, at which the hops that were found join into an endless path. The energy to make the vacancy, its binding to other defects, and zero-point motion are left out.", "The potential's own figures and the size corrections come from structures that the learned potential PET-OMat relaxed and DFT didn't. The potential was trained on PBE, and has no notion of charge.", "Each energy has its own size correction, for the strain between the defect and its periodic copies, which the potential finds in a cell of 224 atoms. By a sum over point charges, the charge's interaction with its copies makes the barrier too high by about 2.6 eV divided by the static permittivity, which wasn't calculated.", "HSE06 samples the supercell's whole zone with one special k-point.", "The search follows a limited number of forms and hops, and can miss a lower path.", "Fixed settings of the search for hops, unless a run says otherwise: BFGS relaxes the defect's forms to 0.015 eV/Å or for 150 steps, whichever comes first. Each hop is first relaxed halfway along, in up to 5 of the roomiest ways past the atoms in between. Only hops that may bear on a barrier, and a few more, get a band, by one of those ways. Another way gets one only if its middle lies below that band's top, so a lower way can be missed. A band starts with 5 to 9 images between its ends, and has springs of 1 eV/Å² and the improved tangent. FIRE moves it to 0.3 eV/Å or for 25 steps, and then, with its top image climbing and looser limits for the others, to 0.04 eV/Å or for 80 steps. A band that passes a resting place is split there. A top image that hasn't settled is then moved on its own, by BFGS. A hop is given up if its ends relax to other places, if over 0.12 eV/Å is left on its top image, or if an atom jumps over 2.2 Å between images. In a larger cell BFGS relaxes each form and saddle to 0.01 eV/Å or for 110 steps, with a saddle kept from moving along its unstable mode, or along its band if none is found. It counts as lost there if its fastest atom's distance to one of its 4 nearest neighbours changes by over 0.3 Å. Any band still running 120 minutes into the search is stopped, and so is any relaxation at 180 minutes.", "Fixed settings of the denser bands in PET-OMat: up to 12 hops that still have no saddle, and may decide the easiest path or the barrier that was asked for, get such bands from two starts, and keep the lower. Those have 7 to 35 images between their ends, whatever number the run has set, and springs of 5 eV/Å². FIRE moves them whole for up to 250 steps, and only then do their top images climb, by BFGS. They are given up 220 minutes into the search, and in this potential the search's other two limits on time are 180 minutes longer than usual.", "Fixed settings of DFT's correction of a hop: it takes up to 10 quasi-Newton steps, which start from the potential's force constants and move no atom over 0.2 Å. They end once the next is predicted to change the energy by under 0.02 eV, or 0.06 after the last that is allowed, and that change is added. A saddle whose first forces reach 0.15 eV/Å (rms) is also tested by a step off it, if any step is left. HSE06 takes its own such steps after the semilocal functional's, from that one's geometry and force constants wherever it has settled the cell.", "The remaining notes are on the crystal's structure and ground state.", "In our tests on oxides, the gap in r²SCAN with a U missed measured ones by 0.5 eV on average, and was about as often too wide as too narrow.", "r²SCAN+U can choose the wrong magnetic order, or give one to a crystal that really has none."], "caution": "Some of these results are doubtful; see the notes after them.", "structure": {"cell": {"a": 8.942, "b": 4.941, "c": 8.478, "beta": 94.84}, "sites": [["Ba", "2a", 0, 0, 0], ["Mn", "4c", 0.1456, 0.4986, 0.6187], ["P", "4c", 0.1659, 0.4821, 0.2549], ["O", "2b", 0, 0.6779, 0.5], ["O", "4c", 0.0061, 0.4435, 0.7853], ["O", "4c", 0.2126, 0.3465, 0.4185], ["O", "4c", 0.2009, 0.787, 0.2568], ["O", "4c", 0.2527, 0.8309, 0.8671]], "relaxed_in": "r²SCAN+U (U = 1.7 eV on Mn)", "starting_structure": "a calculated one from the Materials Project"}, "values": {"barrier_eV": 1.85, "path_crosses_the_crystal": "along b", "hops_calculated_in_DFT": [{"between": "two Ba sites", "length_Å": 4.94, "direction": "along b", "saddle_above_the_lowest_form_eV": 1.85}], "neighbours_of_the_moving_ion": {"at_the_limiting_saddle": "4 O at 2.46 to 2.64 Å and 2 P at 3.40 Å", "nearest_other_atom_there": "O at 3.42 Å", "nearest_O_when_it_is_on_its_lattice_site": "8 at 2.74 to 2.90 Å"}, "size_correction_in_the_barrier_eV": -0.11, "by_the_learned_potential_alone": {"barrier_eV": 2.11, "energies_along_the_limiting_hop_without_size_correction_eV": [0.0, 0.27, 0.57, 0.71, 1.45, 2.22, 1.65, 1.11, 0.78, 0.45, 0.0], "limiting_hop_bows_by_Å": 0.0}}, "ground_state": {"method": "r²SCAN+U", "program": "dft", "energy_above_hull_meV_per_atom": 30, "magnetic_order": "ferromagnetic", "kind_of_order_is_decided_in_this_method": false}, "notes_on_the_results": {"notes": ["The supercell has 56 atoms and repeats every 9.8 Å, with the crystal's lattice held. The vacancy is made by removing Ba²⁺, against a uniform background charge, so no polaron goes with it. The lattice is r²SCAN+U's, and HSE06's own could give another barrier. The potential has no notion of charge, so its own energies may be those of another charge.", "For comparison, r²SCAN+U by the DFT code puts the limiting saddle 2.01 eV above the same form of the vacancy, with the same correction for the cell's size, where HSE06 has 1.85.", "The supercell's net moment is 32.0 μB with the vacancy at rest, and 32.0 at the saddle. Each was started from one pattern of spins, and other states of the spins or orbitals, which weren't searched, could shift the barrier.", "On the vacancy as r²SCAN+U had relaxed it, HSE06 found forces of 0.25 eV/Å (rms), and took 1 step, which moved atoms by up to 0.05 Å. On the saddle as r²SCAN+U had relaxed it, HSE06 found forces of 0.23 eV/Å (rms), and took 1 step, which moved atoms by up to 0.08 Å.", "Of 2 candidate hops, the potential has a finished band for each. With no correction for the cell's size, it has the limiting hop's top at 2.22 eV. The lowest hop that this calculation left to the potential is one of 5.11 Å along ⟨110⟩, with its top at 2.44 eV.", "To the potential this lattice is squeezed, with a mean pressure of 3.1 GPa, which can shift its own values. PET-OMat learned the oxides and fluorides of Mn with a Hubbard U. PET-OMat takes no spins as input, and learned mostly from parallel ones.", "In the supercell the potential has 2.22 eV for the saddle that limits its own easiest path, and on the same structures, with no atom moved, a second potential, MACE-MPA-0, has 2.27 eV.", "The remaining notes are on the crystal's structure and ground state.", "The magnetic order is undecided, since the lowest states are too close to rank with confidence."]}, "run_times": {"this_property": ["HSE06 single point, 7 runs (spin-polarised): from 1.9 min (14 atoms, 30 k-points) to 5.7 min (55 atoms, 1 k-point, charged cell) on 16 vCPUs (AMD EPYC), summing to 26 min.", "r²SCAN+U single point, 9 runs (spin-polarised): from 15 s (14 atoms, 30 k-points) to 25 s (55 atoms, 1 k-point, charged cell) on 4 vCPUs (AMD EPYC), summing to 3.1 min.", "The learned potential PET-OMat, relaxations and nudged elastic bands for a vacancy's hops, then single points of the smaller cell in MACE-MPA-0 (55 atoms, at least 2 paths, minima and saddles relaxed again with 223 atoms): 8.3 min on 16 vCPUs (AMD EPYC).", "The learned potential PET-OMat, finite-difference Hessian to precondition DFT's steps, 2 runs (55 atoms): 22 to 24 s each on 4 vCPUs (Intel Xeon).", "Together these used 9.4 vCPU-hours."]}}